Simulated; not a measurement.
{"fragment": "H", "formula": "H", "covered_by": "SiCl*, 4 in the cell, or 3.8 a nm²", "face": "δ-Ni₂Si(100)", "about": "Part of a network of reactions for the thermal atomic layer deposition of Ni2Si on itself. The slab was cut from the crystal at rev-vdW-DF2's lattice (a = 5.016, b = 3.715, c = 7.040 Å), and is 6.9 Å thick, with its lowest 44% of atoms held and Ni outermost. In rev-vdW-DF2 it had the lowest surface energy, by only 1 to 3%, of 57 endings of 9 low-index faces that aren't polar, each in its smallest cell, at chemical potentials midway between those of the film's equilibria with its two neighbouring solids. In rev-vdW-DF2's tests of this slab with Cl, CO and an adatom, a finer k-mesh than the energies' moved an energy of adsorption by up to 0.007 eV (0.5%), a wider cell (where the site was the same) by 0.009 eV (0.7%), and more held layers by 0.07 eV (5.0%), where the percentages are of those energies' mean size. The film is taken to be this form of the crystal, though it may grow in another, or be amorphous.", "method": "Plane-wave PAW DFT in our DFT code. rev-vdW-DF2 made the structures and vibrations, from starts that learned potentials proposed, and r²SCAN+rVV10, optB88-vdW and RPBE are single points on those structures. optB88-vdW is close kin to rev-vdW-DF2, so their agreement shows little. RPBE has no dispersion, so it binds large fragments too weakly, to the slab and to each other. A star marks what is adsorbed. Energies are electronic, with no zero-point energy unless they say so. PET-MAD ran with D3 dispersion. The slab is Ni48Si24, with its lowest 32 atoms held, in a cell of 1.05 nm² by 22.5 Å, with a dipole correction. Its k-mesh is 2×2 shifted for structures and 3×3 for energies, which are extrapolated from a Gaussian smearing of 0.2 eV. Each energy had a search for lower electronic states. rev-vdW-DF2's also tested for a magnet, and the other methods have spin only where it found one. In a bond or a structure the slab's atoms are marked (s) and the layer's (l), and z is from the slab's highest atom under the layer alone. Atoms count as bonded within 1.22 times the sum of their covalent radii plus 0.1 Å, and hollows of different stacking aren't told apart. Wavenumbers are with the slab held still, so by the reduced mass the stretch of a bond to one of its atoms is too low, by up to about half where that atom is much the lighter. The layer is held still too, so the stretch of a heavy atom's bond to one of its light atoms can be several times too low. The layer's copies are spectators, and whatever the equation names is added to them. Every structure has that same count, which stay whole on the slab but are arranged anew, and its energy is taken against the layer alone, as its own search arranged it, which needn't be the lowest way. What is added can squeeze the spectators into the rest of a small cell, which can cost more than on a wide face at this coverage. Only a metal atom that is added, bare or in a complex, may bond to spectators, and not if one of its ligands is their like. Any other bond to one counts as another species, and so as another step. Whether such a layer would form, or last at a process's temperature, isn't tested here.", "the_layer_alone_in_rev-vdW-DF2": {"copies_by_their_bonds": {"Si to 2 Ni": 2, "Si to 3 Ni": 1, "Si to 3 Ni and 1 Si": 1}, "contacts_of_bonding_length_between_copies": {"Si–Si": 3}}, "known_errors": ["Against 9 binding energies of H, O and small molecules on Ru, Rh and Ir, derived from measurements, the mean absolute error was 0.33 eV (29% of the mean size) in rev-vdW-DF2, 0.49 (43%) in r²SCAN+rVV10, 0.33 (29%) in optB88-vdW and 0.29 (25%) in RPBE. In rev-vdW-DF2, all of them were too strong. RPBE's error is mostly that of NH₃ and two alkanes, which it binds too weakly or not at all. In rev-vdW-DF2, 7 differences between them of over 0.2 eV (0.61 on average) were 25% off, and 100% had the right sign. So rev-vdW-DF2 missed our pass mark (0.2 eV and 25%, with differences under 50% off and 85% right in sign). Trends between faces are barely tested. No measured case had a halogen, a precursor or a large ligand, or was on Mo or a compound.", "That check is of clean faces. Among spectators only two values were checked, water's binding among O on Ru and CO's barrier to burning among O on Rh (with 0.44 of a layer, against the measured 0.5), and the mean absolute error was 0.18 eV (20% of the mean size) in rev-vdW-DF2, 0.33 (37%) in r²SCAN+rVV10, 0.18 (21%) in optB88-vdW and 0.27 (30%) in RPBE. These are too few for a pass.", "A lower arrangement may exist. A fragment that is no step's reactant has seldom had such a start.", "Of 161 random states and tops on covered faces, a search twice as long from another seed found one lower by over 0.1 eV for 29 (18%), by 1.12 eV at most, and only a higher one for 25. It found one for 1 of the 2 that had none.", "In 14 random cases with no spin in the narrower cells, VASP's r²SCAN+rVV10 gave the saddles' heights over their two ends within 0.008 eV of this program's on average (1.0% of their mean size), and 0.04 eV at worst."], "search": "The learned potential PET-MAD relaxed 64 starts, and then 32 changes to the lowest. Some were set aside, as a spectator broke up (4 starts); it bonded to a spectator (3 starts). Another learned potential relaxed the lowest again. DFT relaxed 5 of the proposed structures.", "reaction": "0.5 H2(g) → H*", "its_energy_eV": {"covered": {"rev-vdW-DF2": -0.33, "r²SCAN+rVV10": -0.4, "optB88-vdW": -0.27, "RPBE": -0.2, "range": "0.20 eV, 67% of their mean size (0.13 eV without RPBE)", "signs": "agree"}, "clean": {"rev-vdW-DF2": -0.27, "r²SCAN+rVV10": -0.34, "optB88-vdW": -0.22, "RPBE": -0.18}}, "rise_from_the_clean_face_eV": {"rev-vdW-DF2": -0.06, "r²SCAN+rVV10": -0.06, "optB88-vdW": -0.05, "RPBE": -0.02, "range": "0.04 eV, of values near zero (0.01 eV without RPBE)", "signs": "too near zero to tell"}, "in_rev-vdW-DF2": {"bonded": "H to 2 Ni", "bonded_on_the_clean_face": "H to 2 Ni", "bonds_to_the_slab_Å": {"H1–Ni(s)": [1.63, 1.69]}, "bader_charge_e": -0.19, "work_function_eV": {"the_layer_alone": 5.46, "with_it": 5.45}, "wavenumbers_cm-1": "388 934 1333", "to_the_nearest_spectators_Å": ["H1–Si(l) 2.82", "H1–Si(l) 4.29", "H1–Cl(l) 4.52"], "structure_Å": "H1 0.00 0.00 0.75; Ni(s) 0.76 0.68 -0.59; Ni(s) -0.97 -1.04 -0.04; Si(l) -2.78 -0.38 0.99; Si(l) -2.88 3.13 1.34; Cl(l) 3.91 1.30 2.61"}, "run_times": ["a search for a fragment's layers with the learned potential PET-MAD (100 atoms): 3,895 s on 16 vCPUs (AMD EPYC).", "anneals by molecular dynamics, and relaxations with a learned potential, and not DFT (80 atoms): 103 s on one shared H100.", "relaxations with a learned potential, and not DFT, 2 runs (80 to 81 atoms): 1 to 2 s each on one shared H100.", "rev-vdW-DF2 relaxation of a slab in our DFT code, 10 runs (80 to 81 atoms): 72 to 153 s each on 16 vCPUs (AMD EPYC, Intel Xeon).", "rev-vdW-DF2 single point on a slab in our DFT code, with a search for lower electronic states, 5 runs (80 to 81 atoms): 34 to 333 s each on 16 vCPUs (AMD EPYC, Intel Xeon).", "a search for a fragment's poses with the learned potential PET-MAD (73 atoms): 54 s on 16 vCPUs (AMD EPYC).", "a search for a fragment's poses among spectators with the learned potential PET-MAD (81 atoms): 230 s on 16 vCPUs (AMD EPYC).", "r²SCAN+rVV10 single point on a slab in our DFT code, with a search for lower electronic states, 2 runs (80 to 81 atoms): 184 to 313 s each on 16 vCPUs (Intel Xeon).", "optB88-vdW single point on a slab in our DFT code, with a search for lower electronic states, 2 runs (80 to 81 atoms): 44 to 92 s each on 16 vCPUs (AMD EPYC, Intel Xeon).", "RPBE single point on a slab in our DFT code, with a search for lower electronic states, 2 runs (80 to 81 atoms): 31 to 104 s each on 16 vCPUs (AMD EPYC, Intel Xeon).", "rev-vdW-DF2 force constants of an adsorbate by finite differences in our DFT code (81 atoms): 211 s on 16 vCPUs (Intel Xeon)."]}